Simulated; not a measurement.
{"formula": "SrAuZn2Ge", "space_group": "I4mm", "property": "plasma frequency and Fermi velocity", "method": {"name": "r²SCAN", "program": "The DFT code and BoltzTraP2 26.3.1", "known_error": "In our tests on 28 metals, its plasma frequencies missed the measured ones by 13% in the median and were mostly too high, most of all in the magnets Fe and FeSn, at 1.7 and 2.6 times the measured."}, "notes": ["BoltzTraP2 interpolated the bands from 180 irreducible k-points. The sums over the Fermi surface are at 300 K, without spin–orbit coupling. The plasma frequency is Drude's, unscreened. All electrons are taken to have one mean free path λ, which isn't calculated. Correlations that make electrons heavier are left out."], "structure": {"cell": {"a": 4.302, "c": 11.071}, "sites": [["Sr", "2a", 0, 0, 0], ["Au", "2a", 0, 0, 0.381], ["Zn", "4b", 0, 0.5, 0.2439], ["Ge", "2a", 0, 0, 0.6169]], "relaxed_in": "r²SCAN", "starting_structure": "a calculated one from the Open Quantum Materials Database"}, "values": {"plasma_frequency_eV": 5.47, "rms_fermi_velocity_1e5_m_per_s": 9.05, "resistivity_times_mean_free_path_1e-16_ohm_m2": 15.4, "lowest_plasma_frequency_eV": 4.89, "highest_plasma_frequency_eV": 6.47, "resistivity_times_mean_free_path_along_best_axis_1e-16_ohm_m2": 13.0, "resistivity_times_mean_free_path_along_worst_axis_1e-16_ohm_m2": 17.0}, "ground_state": {"method": "r²SCAN", "program": "dft", "energy_above_hull_meV_per_atom": 0, "magnetic_order": "none"}, "notes_on_the_results": {"notes": ["The plasma frequency is 4.89 eV in the ab plane and 6.47 along c, with a root mean square of 5.47. On their own k-mesh, these sums have 0.29 states per eV and atom at the Fermi level.", "The resistivity times λ is 17.0 × 10⁻¹⁶ Ω m² in the ab plane and 13.0 along c, with a harmonic mean of 15.4."]}, "run_times": {"this_property": ["r²SCAN single point with band energies, 3 runs (5 atoms, 512 k-points): from 19 s (bands at 89 k-points) to 39 s (bands at 320 k-points) on 4 vCPUs (AMD EPYC), summing to 88 s.", "BoltzTraP2, band interpolation and Boltzmann transport, 2 runs (5 atoms, 3 bands): 10 s (89 irreducible k-points) and 10 s (180 irreducible k-points) on 4 vCPUs (AMD EPYC).", "Together these used 7.2 vCPU-minutes."]}}